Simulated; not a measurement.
{"formula": "Sr2Zr7O16", "space_group": "R-3", "property": "point defect", "of": {"defect": "F on O's site", "site": ["O", "18f", 0.0057, 0.2802, 0.9577]}, "method": {"name": "r²SCAN supercell at one k-point, searched from several starting structures in PBEsol, corrected for its size, and set against HSE06's band edges", "program": "VASP 6.6.1, with our DFT code for the band edges and the permittivity, and pydefect 0.10.1 for the correction"}, "notes": ["The remaining notes are on the crystal's structure and ground state.", "The gap in r²SCAN is typically 20 to 30% too narrow, by our tests."], "caution": "Some of these results are doubtful; see the notes after them.", "structure": {"cell": {"a": 6.417, "c": 26.833}, "sites": [["Sr", "6c", 0, 0, 0.3335], ["Zr", "3a", 0, 0, 0], ["Zr", "18f", 0.0015, 0.3715, 0.885], ["O", "6c", 0, 0, 0.2367], ["O", "6c", 0, 0, 0.4283], ["O", "18f", 0.0057, 0.2802, 0.9577], ["O", "18f", 0.0135, 0.2898, 0.1367]], "relaxed_in": "r²SCAN", "starting_structure": "a calculated one from the Materials Project"}, "values": {"host_band_gap_eV": 5.67, "stable_charges": [1], "further_charges_may_be_stable": true, "transition_levels": [], "formation_energy_with_fermi_level_at_valence_band_top_eV": {"+1": -3.88}, "formation_energy_with_fermi_level_in_mid_gap_eV": -1.04, "growth_for_these_energies": {"favours_the_defect": "most", "chemical_potentials_from_elements_at_0_K_eV": {"F": -5.67, "O": -5.42}, "in_equilibrium_with": ["solid ZrO₂ from the Materials Project", "solid SrF₂ from the Materials Project", "solid ZrO (structure by analogy)"]}}, "ground_state": {"method": "r²SCAN", "program": "our DFT code", "energy_above_hull_meV_per_atom": 0, "magnetic_order": "none"}, "notes_on_the_results": {"notes": ["Charges from +1 to −1 were calculated, in a supercell of 75 atoms whose images lie 9.7 Å apart. There, at one mean-value k-point, away from Γ, VASP relaxed 13 defect structures with PBEsol, and then, with r²SCAN, the best at each charge that the defect held. A relaxation stops, often at its first step in the second functional, once it is predicted to gain under 4 meV more in the first or 8 meV in the second, and that gain is counted. One that runs out of steps may have up to 50 meV left. The size correction (after Kumagai and Oba) uses a static permittivity of 20 to 22 by axis. Of three sites it is on the one that is lowest at a charge of +1, by 0.40 and 0.65 eV in PBEsol. Its other charges were started only there, and on another site its levels may differ. Of the four sites that O has, only three were calculated.", "Aligned by the mean electrostatic potential, HSE06's valence-band top lies 0.72 eV below r²SCAN's, and its conduction-band bottom 0.38 eV above r²SCAN's, whose gap is 4.57 eV with the supercell's settings. Unless it is said below, a deep level stays put while those edges move, so its depth changes by that edge's shift.", "At a charge of +1, it has 2 Zr at 2.22 to 2.27 Å, 2 Sr at 2.63 to 2.68 Å and 2 O at 2.69 Å, where O had 2 Zr at 2.04 to 2.11 Å, 2 Sr at 2.58 to 2.62 Å and 2 O at 2.75 Å. At a charge of −1, it has 2 Zr at 2.25 to 2.28 Å, 2 Sr at 2.58 to 2.77 Å and 2 O at 2.60 to 2.69 Å, where O had 2 Zr at 2.04 to 2.11 Å, 2 Sr at 2.58 to 2.62 Å and 2 O at 2.75 Å.", "The following capture's numbers are only for information, and aren't settled, since the energy of one of its two charges isn't. At a charge of 0 the defect can capture a hole from the valence-band top, which frees 4.60 eV. The atoms then move, by 1.9 amu^½ Å in mass-weighted distance, and give 1.02 eV to phonons, so the emission peaks at 3.58 eV. Of that relaxation, 0.31 eV is the correction for the cell's size, mostly for the ions' polarisation beyond it. The motion and its forces are only those within the cell. By the forces that set off that motion, the phonons' mean energy is 62 meV, and so the Huang–Rhys factor is 16. That makes the band 0.59 eV wide at half its height in the cold, and 0.65 eV at 300 K. The two states' parabolas cross 3.1 eV up, which is the classical barrier to capture without light. Any error in HSE06's gap passes into these energies. This capture is at the level (+1/0), 4.60 eV above the valence-band top and 1.07 eV below the conduction-band bottom. That isn't among the levels above, since the state at a charge of 0 misses being stable by 0.05 eV where it comes nearest. In that state the electron traps itself. 32% of its orbital is on one Zr, with 19% in all on two more Zr nearby. The first Zr's 6 bonds to O, of 2.06 to 2.25 Å, change by between −0.03 and +0.08 Å, and its bond to F, of 2.22 Å, lengthens by 0.05 Å.", "At a charge of −1, but for the move of the conduction-band bottom to HSE06's, electrons are bound hardly more deeply than in the perfect crystal, if at all, and may lie on the host. So that charge isn't counted. Whether a charge more negative than +1 is stable isn't known, since that turns on an energy that this method can't give.", "These numbers aren't settled, and are only for information. With the Fermi level at the valence-band top, the formation energy came out at 0.72 eV at a charge of 0 and 5.21 eV at −1. Counted from the valence-band top, the runs put the level (+1/−1) at 4.54 eV.", "F₂ and O₂ are taken as no richer than at 1000 K and 1 bar, and all else is at 0 K. With the Fermi level less than 3.88 eV above the valence-band top its energy is below zero, so it would form until it had pushed the Fermi level back.", "Only the nearest neighbours are listed, so longer bonds may be left out. HSE06 often makes so wide a gap too narrow, by a few tenths of an eV or, in the widest, by over 2 eV, so levels may lie further from one edge or both than is given, and one just inside the true gap may be missed. The edges' error also passes into the formation energies of charged states, and of those with a shallow or localised carrier."], "on_the_method": {"known_error": "Twenty donors' levels were 0.15 eV from measured ones on average, but the seven deeper than 0.1 eV were 0.4 off and the worst 1.4; formation energies were 0.5 eV off for Schottky and Frenkel pairs, nearly all in halides, and a like calculation of neutral oxygen vacancies was 0.8 eV off."}}, "run_times": {"this_property": ["Our DFT code, r²SCAN single point (25 atoms, 32 k-points): 5 s on 4 vCPUs (AMD EPYC 9R45).", "Our DFT code, HSE06 single point with band energies (25 atoms, 25 k-points, bands at 3 k-points): 96 s on 16 vCPUs (AMD EPYC).", "Our DFT code, r²SCAN single point with band energies (25 atoms, 81 k-points, bands at 4 k-points): 15 s on 4 vCPUs (Intel Xeon 6975P-C).", "Our DFT code, r²SCAN DFPT Γ-point phonons, permittivity and Born charges with their ground state (25 atoms, 32 k-points, further k-points of its own for the field's response): 51 s on 16 vCPUs (AMD EPYC).", "pydefect, finite-size charge corrections, 16 runs: 2 to 5 s each on 4 vCPUs (AMD EPYC), summing to 46 s.", "Its runs, timed or not, include those on the perfect crystal, and any on an element, but not those behind its hull of competing phases."]}}